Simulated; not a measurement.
{"formula": "YFe2Ge2", "space_group": "I4/mmm", "property": "surface energy and work function", "of": {"face": "(0 0 1)", "terminations": ["Y, with Ge at 1.24 Å beneath it as cut", "Ge, with 2 Fe at 1.48 Å beneath it as cut"]}, "method": {"name": "r²SCAN on a slab", "program": "dft", "known_error": "In our r²SCAN tests on four faces of Fe and Ni, work functions were 0.25 to 1.0 eV too low, and Fe's mean surface energy matched measurement; other magnets' are untested."}, "notes": ["The slab was started in the crystal's magnetic order, and no other was tried at the face.", "The surface stress is rough: in our test on one face of a metal, it went from 0.8 to 1.9 N/m with the mesh and the thickness.", "The moments are sizes, for each element's outermost atoms, however deep those lie. Each is within a sphere whose radius is about 0.4 of its atom's shortest bond, so a change in that bond at the face changes the value by that alone.", "The cut breaks 26.0 Y–Fe (3.35 Å), 26.0 Y–Ge (3.04 Å) and 6.5 Ge–Ge (2.49 Å) bonds per nm², for the two new faces together.", "The slab's two sides differ, so its energy and stress are their means, and any pair of numbers is in the order of the terminations.", "The slab is bare and stoichiometric. A learned potential (PET-OMat) chose its cut and starting positions, from which r²SCAN relaxed it, with its middle held. A reconstruction may have been missed, and no other thickness was tried.", "The remaining notes are on the crystal's structure and ground state.", "r²SCAN can give a metal moments that are too large, or that the real one lacks, and can choose the wrong order."], "values": {"mean_surface_energy_J_per_m2": 1.67, "work_function_eV": [2.52, 4.59], "mean_tensile_surface_stress_averaged_over_directions_N_per_m": 0.2, "outer_atoms_move_out_from_slab_middle_A": [{"Y": -0.35}, {"Ge": -0.14}], "moment_within_spheres_of_topmost_atoms_μB": [{"Fe": 2.85}, {"Fe": 2.54}], "their_moment_within_spheres_in_the_crystal_μB": [{"Fe": 2.77}, {"Fe": 2.77}]}, "structure": {"cell": {"a": 3.919, "c": 10.878}, "sites": [["Y", "2a", 0, 0, 0], ["Fe", "4d", 0, 0.5, 0.25], ["Ge", "4e", 0, 0, 0.3857]], "relaxed_in": "r²SCAN", "starting_structure": "a calculated one from the Materials Project", "slab": {"atoms": 15, "thickness_A": 16.3, "surface_cell": {"a": 3.92, "b": 3.92, "gamma": 90.0}}}, "ground_state": {"method": "r²SCAN", "program": "dft", "energy_above_hull_meV_per_atom": 0, "magnetic_order": "ferromagnetic"}, "notes_on_the_results": {"notes": ["Another cut of this face gives 1.63 J/m²."]}, "run_times": {"this_property": ["The learned potential PET-OMat, first guess at the structure, which DFT may not use (5 atoms): 9 s on 4 vCPUs (AMD EPYC).", "The learned potential PET-OMat, screening and relaxations of candidate slabs, 3 runs (at most 96 atoms): from 27 s (1 face) to 2.2 min (12 faces) on 16 vCPUs (AMD EPYC), summing to 3.2 min.", "r²SCAN relaxation in a fixed cell, 5 runs (spin-polarised, cell with vacuum): from 38 s (15 atoms, 100 k-points, 5 steps) to 2.7 min (25 atoms, 50 k-points, 6 steps) on 16 vCPUs (AMD EPYC), summing to 8.3 min.", "r²SCAN single point, 8 runs (spin-polarised): from 31 s (5 atoms, 3,528 k-points) to 2.2 min (25 atoms, 98 k-points, cell with vacuum) on 16 vCPUs (AMD EPYC), summing to 10 min.", "r²SCAN single point, 2 runs (5 atoms, spin-polarised): 63 s (2,352 k-points) and 2.5 min (2,450 k-points) on 4 vCPUs (AMD EPYC).", "Together these used 6.1 vCPU-hours.", "These runs were for 5 cuts of its faces together."]}}